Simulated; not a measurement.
{"formula": "Cs2Ru(NO)(C2O4)Cl3", "space_group": "P-1", "property": "orbital make-up of the electronic states", "method": {"name": "r²SCAN, with Löwdin's projections of the states", "program": "our DFT code", "known_error": "In our tests on 61 crystals, our DFT code and VASP agreed within 0.05 eV on a centre and 1 point on a share nine times in ten, but another choice of orbitals often changes a share by 10 to 60% of itself, and typically moves a centre by 0.1 eV, or by 0.3 for an early metal's d and 0.7 for a metal's p."}, "notes": ["Our DFT code projects the states on free atoms' orbitals, made orthogonal by Löwdin's method, and our own script averages over energy, so counts and shares are approximate.", "A shell's centre is the mean energy of the middle 80% of its filled states, over all its element's atoms, and its marks are the means around their 10% and 90% points. Its count includes its share of the bonds, so a formally empty shell has one too.", "Energies are from the valence-band top, and states are counted down to −12 eV, or −17 for Cs 5p. A shell may have gaps between its marks, so its centre is a mean and needn't be a level. Weight in a distant band can pull a mark far out, and the centre too.", "The shares of the highest filled and the lowest empty state are means over any states that are degenerate with them. Those within 0.3 eV can differ, since a flatter band nearby can outweigh that state.", "The rest of the states lies in shells that aren't named, such as most elements' outer s, or in no orbital, as between the atoms. Most metals' empty p shells aren't projected on, so their neighbours' counts and shares take in part of that weight.", "The empty d shell of Cs isn't projected on, so the other atoms' shares take in part of that weight.", "These states are calculated without spin–orbit coupling, which would split Cs 5p.", "The remaining notes are on the crystal's structure and ground state.", "The gap in r²SCAN is typically 20 to 30% too narrow, by our tests."], "caution": "Some of these results are doubtful; see the notes after them.", "values": {"filled_shells": {"Cs 5p": {"electrons_per_atom": 6.0, "centre_eV": -6.93, "lower_mark_eV": -7.2, "upper_mark_eV": -6.1}, "Ru 4d": {"electrons_per_atom": 6.2, "centre_eV": -2.75, "lower_mark_eV": -6.6, "upper_mark_eV": -0.1}, "C 2p": {"electrons_per_atom": 1.9, "centre_eV": -6.98, "lower_mark_eV": -11.3, "upper_mark_eV": -3.1}, "O 2p": {"electrons_per_atom": 4.5, "centre_eV": -4.51, "lower_mark_eV": -8.5, "upper_mark_eV": -1.2}, "N 2p": {"electrons_per_atom": 2.6, "centre_eV": -7.95, "lower_mark_eV": -8.8, "upper_mark_eV": -3.0}, "Cl 3p": {"electrons_per_atom": 5.5, "centre_eV": -2.21, "lower_mark_eV": -3.9, "upper_mark_eV": -1.0}}, "shares_within_0.3_eV_of_the_valence_band_top_percent": {"Ru 4d": 60, "Cl 3p": 30, "O 2p": 7, "C 2p": 1, "the rest": 2}, "shares_within_0.3_eV_of_the_conduction_band_bottom_percent": {"N 2p": 40, "Ru 4d": 28, "O 2p": 25, "Cl 3p": 3, "C 2p": 1, "the rest": 3}, "shares_of_the_highest_filled_state_percent": {"Ru 4d": 59, "Cl 3p": 31, "O 2p": 7, "the rest": 2}, "shares_of_the_lowest_empty_state_percent": {"N 2p": 38, "Ru 4d": 32, "O 2p": 21, "Cl 3p": 5, "C 2p": 1, "the rest": 3}}, "structure": {"cell": {"a": 6.938, "b": 7.376, "c": 12.84, "alpha": 87.81, "beta": 80.33, "gamma": 67.52}, "sites": [["Cs", "2i", 0.0676, 0.1687, 0.1447], ["Cs", "2i", 0.1865, 0.6464, 0.4145], ["Ru", "2i", 0.3081, 0.1943, 0.7937], ["C", "2i", 0.3812, 0.0769, 0.3599], ["C", "2i", 0.4034, 0.9217, 0.6237], ["O", "2i", 0.2141, 0.1931, 0.4073], ["O", "2i", 0.2414, 0.0427, 0.6864], ["O", "2i", 0.3941, 0.8141, 0.5569], ["O", "2i", 0.3948, 0.9447, 0.2922], ["O", "2i", 0.4356, 0.4219, 0.9233], ["N", "2i", 0.3813, 0.3263, 0.8763], ["Cl", "2i", 0.0552, 0.6805, 0.1288], ["Cl", "2i", 0.2449, 0.4538, 0.672], ["Cl", "2i", 0.3786, 0.908, 0.8979]], "relaxed_in": "r²SCAN", "starting_structure": "a measured one from the Crystallography Open Database"}, "ground_state": {"method": "r²SCAN", "program": "our DFT code", "energy_above_hull_meV_per_atom": 107, "magnetic_order": "none"}, "notes_on_the_results": {"notes": ["What a shell has below the lowest energy that is counted, as in the 2s bands of N, O and F, is left out, so its count can be short. That limit may run through a band here, so the marks and centres of C 2p may depend on it.", "The highest energy at which Cs 5p holds most of the states is −6.70 eV, and the next band begins 0.05 eV above that."]}, "run_times": {"this_property": ["Our DFT code, r²SCAN single point with density of states (28 atoms, 48 k-points, 360-point k-mesh for the density of states): 1.7 min on 16 vCPUs (AMD EPYC)."]}}